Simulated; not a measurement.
{"formula": "Ca2RhPt4Ge3", "space_group": "P-4m2", "property": "Bader charges", "method": {"name": "r²SCAN, with Bader's analysis of the density", "program": "our DFT code", "known_error": "In our tests on over 100 crystals, our DFT code's and VASP's mean charges of an element differed by 0.01 e in the median, and by about 0.3 e at most, in perchlorates, where our DFT code's match a calculation with all the electrons."}, "notes": ["Sites are numbered by element in the order of the structure's list, and are given only where an element's atoms differ by 0.05 e or more.", "A Bader charge is not an oxidation state: in a salt it's usually smaller, and in an alloy it also counts how the atoms share the space.", "Our own script averages the atoms' charges, and gives any maximum of the density on a bond between two like atoms of a non-metal or metalloid to those atoms.", "Electrons between the atoms, as in an electride, count as an atom's unless the density has a maximum there.", "The values leave out spin–orbit coupling."], "values": {"mean_charges_e": {"Ca": 1.44, "Rh": -0.22, "Pt": -0.92, "Ge": 0.34}, "charges_of_unlike_sites_e": {"Pt1": -0.74, "Pt2": -0.72, "Pt3": -1.11}, "mean_basin_volumes_Å3": {"Ca": 13.0, "Rh": 18.2, "Pt": 22.7, "Ge": 15.9}}, "structure": {"cell": {"a": 4.053, "c": 11.127}, "sites": [["Ca", "2g", 0, 0.5, 0.2452], ["Rh", "1a", 0, 0, 0], ["Pt", "1c", 0.5, 0.5, 0.5], ["Pt", "1d", 0, 0, 0.5], ["Pt", "2g", 0, 0.5, 0.8505], ["Ge", "1b", 0.5, 0.5, 0], ["Ge", "2g", 0, 0.5, 0.6364]], "relaxed_in": "r²SCAN", "starting_structure": "a calculated one from the Alexandria database"}, "ground_state": {"method": "r²SCAN", "program": "our DFT code", "energy_above_hull_meV_per_atom": 107, "magnetic_order": "none"}, "run_times": {"this_property": ["Our DFT code, r²SCAN single point with Bader charges (10 atoms, 486 k-points): 46 s on 4 vCPUs (Intel Xeon)."]}}